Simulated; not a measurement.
{"formula": "MgPd4Au3", "space_group": "I4/mmm", "property": "orbital make-up of the electronic states", "method": {"name": "r²SCAN, with Löwdin's projections of the states", "program": "our DFT code", "known_error": "In our tests on 61 crystals, our DFT code and VASP agreed within 0.05 eV on a centre and 1 point on a share nine times in ten, but another choice of orbitals often changes a share by 10 to 60% of itself, and typically moves a centre by 0.1 eV, or by 0.3 for an early metal's d and 0.7 for a metal's p."}, "notes": ["Our DFT code projects the states on free atoms' orbitals, made orthogonal by Löwdin's method, and our own script averages over energy, so counts and shares are approximate.", "A shell's centre is the mean energy of the middle 80% of its filled states, over all its element's atoms, and its marks are the means around their 10% and 90% points. Its count includes its share of the bonds, so a formally empty shell has one too.", "Energies are from the Fermi level, and states are counted down to −12 eV. A shell may have gaps between its marks, so its centre is a mean and needn't be a level. Weight in a distant band can pull a mark far out, and the centre too.", "Densities of states are of both spins, and are converged to about 5%, except beside narrow peaks and in dips. Those at the Fermi level are averaged over about 0.1 eV, so beside a steep edge they take in its tail.", "The rest of the states lies in shells that aren't named, such as most elements' outer s, or in no orbital, as between the atoms. Most metals' empty p shells aren't projected on, so their neighbours' counts and shares take in part of that weight.", "These states are calculated without spin–orbit coupling, which would split Au 5d."], "structure": {"cell": {"a": 4.035, "c": 15.687}, "sites": [["Mg", "2a", 0, 0, 0], ["Pd", "8g", 0, 0.5, 0.1224], ["Au", "2b", 0, 0, 0.5], ["Au", "4e", 0, 0, 0.2511]], "relaxed_in": "r²SCAN", "starting_structure": "a calculated one from the Alexandria database"}, "values": {"filled_shells": {"Pd 4d": {"electrons_per_atom": 9.5, "centre_eV": -2.21, "lower_mark_eV": -4.7, "upper_mark_eV": -0.7}, "Au 5d": {"electrons_per_atom": 9.7, "centre_eV": -4.16, "lower_mark_eV": -5.6, "upper_mark_eV": -1.6}}, "states_at_the_fermi_level_per_eV_per_atom": 0.35, "mean_states_per_eV_per_atom_in_ranges_from_the_fermi_level": {"−1.5 to 0 eV": 1.4, "−0.3 to 0 eV": 0.51, "0 to 0.3 eV": 0.28, "0 to 1.5 eV": 0.26}, "shares_at_the_fermi_level_percent": {"Pd 4d": 60, "Au 5d": 10, "the rest": 30}, "states_at_the_fermi_level_per_eV_per_atom_of_its_element": {"Pd 4d": 0.41, "Au 5d": 0.092}}, "ground_state": {"method": "r²SCAN", "program": "our DFT code", "energy_above_hull_meV_per_atom": 11, "magnetic_order": "none"}, "notes_on_the_results": {"notes": ["Within 1.5 eV of the Fermi level the density of states, per eV and atom and averaged over about 0.1 eV, is highest (2.23) at the lower end of that range. Within 1.5 eV of the Fermi level it is lowest (0.24) at +1.40 eV."]}, "run_times": {"this_property": ["Our DFT code, r²SCAN single point with density of states (8 atoms, 9×9×9 k-mesh, 17×17×17 k-mesh for the density of states): 22 s on 16 vCPUs (AMD EPYC)."]}}